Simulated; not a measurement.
{"material": "amorphous In₅₅Zn₃₉Ga₆ oxide", "nominal_atomic_percent": {"Ga": 2.6, "In": 23.86, "O": 56.62, "Zn": 16.92}, "how_its_cells_were_made": "The learned potential PET-MAD-S 1.6 cooled 6 melts of about 98 atoms (starting temperature 2900 to 3200 K) at 64 to 71 K/ps, with its pressure corrected to DFT's, to 45% of their starting temperature, and then to 300 K in a few ps. VASP, in r²SCAN+rVV10 without spin, then relaxed each glass's atoms and volume at 0 K. Springs kept the hot anions from pairing. So fast a quench leaves more disorder than a real glass has, and the composition may really crystallise or unmix.", "cell": "Number 5 of 6. One cell's values scatter about the glass's.", "atoms_in_the_cell": {"Ga": 3, "In": 23, "O": 55, "Zn": 16}, "structure": {"method": "A learned potential's quench, last relaxed in r²SCAN+rVV10 by our DFT code.", "cubic_cell_side_angstrom": 10.739, "positions_angstrom": {"Ga": [[1.46, 4.67, 7.57], [1.27, 1.13, 1.04], [7.48, 8.76, 6.85]], "In": [[0.01, 9.47, 4.36], [5.44, 7.95, 1.39], [9.95, 6.79, 6.64], [9.44, 1.81, 2.93], [7.92, 6.57, 3.99], [6.28, 3.2, 8.7], [4.83, 7.96, 8.55], [8.26, 4.68, 1.11], [7.72, 9.75, 2.46], [9.74, 3.59, 8.79], [2.41, 7.08, 2.04], [4.79, 5.38, 3.75], [2.43, 7.49, 5.89], [3.46, 10.13, 3.29], [3.66, 10.6, 6.21], [1.0, 1.78, 5.87], [2.92, 2.11, 9.2], [1.22, 4.39, 0.46], [0.79, 10.21, 8.28], [4.09, 2.99, 5.85], [10.09, 7.53, 0.84], [1.46, 7.4, 9.14], [6.15, 1.49, 0.66]], "O": [[7.89, 2.59, 1.76], [9.92, 3.85, 0.09], [8.57, 9.11, 0.65], [9.29, 6.13, 2.4], [6.44, 4.28, 10.58], [10.32, 0.68, 1.38], [4.08, 8.59, 6.66], [5.6, 4.39, 5.45], [0.58, 8.2, 2.56], [3.55, 8.8, 1.64], [8.62, 7.82, 7.92], [6.41, 9.31, 8.3], [1.24, 6.48, 0.23], [3.32, 4.11, 10.44], [6.67, 8.04, 3.07], [1.75, 0.56, 10.11], [0.15, 8.85, 9.99], [1.25, 3.43, 8.98], [8.59, 6.4, 10.53], [7.82, 4.37, 8.1], [2.96, 1.35, 4.81], [9.54, 7.83, 4.82], [4.35, 6.11, 1.74], [3.78, 7.13, 4.25], [0.01, 10.72, 6.08], [5.12, 2.75, 2.02], [6.07, 7.57, 10.27], [3.4, 3.87, 3.96], [9.13, 10.58, 3.62], [10.64, 5.49, 8.1], [5.28, 1.22, 6.71], [7.82, 10.38, 6.16], [3.15, 8.64, 9.51], [9.85, 2.56, 6.96], [0.95, 6.07, 5.37], [10.65, 2.88, 4.28], [7.11, 1.52, 9.51], [2.0, 3.6, 6.21], [5.14, 10.2, 4.53], [2.66, 6.08, 7.86], [6.75, 7.4, 5.77], [6.01, 10.35, 1.54], [4.31, 3.31, 8.01], [7.71, 2.21, 4.55], [1.38, 5.37, 2.61], [2.29, 0.8, 7.5], [5.56, 6.0, 8.16], [8.6, 5.34, 5.58], [4.53, 0.86, 9.95], [0.93, 8.27, 7.27], [2.9, 0.63, 1.82], [2.13, 9.37, 4.73], [1.55, 2.8, 1.69], [6.77, 5.09, 2.91], [9.81, 0.5, 8.82]], "Zn": [[0.06, 6.5, 3.62], [3.99, 5.07, 8.89], [5.29, 8.27, 4.88], [3.25, 2.44, 2.66], [5.85, 0.38, 8.5], [6.58, 0.77, 5.26], [8.99, 3.47, 5.48], [7.07, 5.88, 9.45], [4.81, 4.41, 0.89], [3.34, 10.15, 0.02], [6.79, 5.46, 6.59], [1.47, 4.3, 4.23], [9.1, 0.7, 7.05], [7.87, 8.3, 9.72], [6.64, 3.16, 3.28], [9.69, 10.49, 10.54]]}}, "density": {"method": "The volume that VASP's r²SCAN+rVV10 gave after the learned potential's quench.", "known_error": "It was 4% from the measured density (root mean square) in 45 oxide glasses and dense films.", "g_per_cm3": 6.4}, "thermal_conductivity": {"method": "Calculated by the harmonic theory of Allen and Feldman, in r²SCAN+rVV10 without spin, by our plane-wave PAW DFT code. That relaxed the cell's atoms again at its volume, to 0.003 eV/Å, and found its force constants by perturbation theory, at 500 eV and Γ. They were interpolated to 4×4×4 wavevectors, with the long-ranged forces of the Born charges. A mode's diffusivity sums its couplings to the others by the heat flux, and we gave that sum's delta function a Gaussian's standard deviation of 0.98 meV, which is four spacings of the lower half of the modes. The modes have Bose–Einstein statistics, and the structure is frozen at every temperature. Anharmonicity, the long free paths of sound waves, any electrons' heat and a film's interfaces are left out.", "known_error": "It usually reads low, and it failed its check on films. For about 55 bulk oxide glasses at room temperature, it gave a median 0.8 of the measured value, and 0.65 to 1.1 for eight in ten. About a quarter of those were measured as diffusivities, which we multiplied by our own heat capacities. For 19 oxide and nitride films the median was 0.8 too, but that range was 0.5 to 1.6, and it predicted the changes between one laboratory's films no better than assuming none. In–Zn and In–Ga–Zn oxides read 0.45 to 0.75, and no oxide of Hf or Zr could be checked. Other temperatures are nearly unchecked, and the cold values can be much lower still, as Si₃N₄'s was at 100 K.", "at_300_k_w_per_m_k": 0.777, "along_x_y_and_z_at_300_k_w_per_m_k": [0.805, 0.767, 0.759], "by_temperature_w_per_m_k": {"100 K": 0.455, "150 K": 0.588, "200 K": 0.677, "250 K": 0.737, "300 K": 0.777, "400 K": 0.825, "500 K": 0.85, "600 K": 0.865}}, "dielectric_response": {"method": "Perturbation theory in r²SCAN+rVV10 by our DFT code, on a shifted 2×2×2 mesh, with the ions' part from the harmonic modes at Γ. One soft mode can dominate that part in a cell.", "known_error": "These weren't themselves checked against measurements. In 356 oxide cells both constants were a median 2% above those of a method in VASP, whose static constant erred by about 25% against measured oxides. That one was 1.6 to 1.8 times too high for five of nine films with much La or Zr, and only 0.4 to 0.6 of the four highest measured constants, those of Nb₂O₅, SrTa₂O₆, LaLuO₃ and a bismuth borate.", "electronic_dielectric_constant": 4.54, "static_dielectric_constant": 15.0, "mean_born_charges_e": {"Ga": 2.76, "In": 3.23, "O": -2.12, "Zn": 2.14}}, "run_times": ["r²SCAN+rVV10 relaxation, perturbation theory with a field and Allen–Feldman sums in our DFT code (97 atoms): 827 s on 16 vCPUs (AMD EPYC)."]}